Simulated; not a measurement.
{"formula": "Ra2CrF6", "space_group": "Cmce", "property": "relaxed structure and formation energy", "method": {"name": "r²SCAN+U (U = 1 eV on Cr)", "program": "dft", "known_error": "On oxides and halides with a U in our tests, it missed measured formation enthalpies by 0.03 eV per atom and volumes by 1% on average."}, "notes": ["DFT took every step of the relaxation. No distortion of lower symmetry was looked for, except any that an order of spins or orbitals brings, so the crystal may be unstable against one.", "The values with spin–orbit coupling rest on a further run, with no atom moved and the spins started along c. All the others leave it out.", "The hull is built from a list of measured and predicted phases of these elements, in the same method. Most of those were relaxed by a learned potential and then loosely by DFT, which in a few left the potential's cell as it was.", "The energies of the metals with a U, and of O₂, F₂ and Cl₂, each have a shift that is fitted to measured formation enthalpies.", "In our tests on fluorides of Cr and Co, the method favoured the metal's higher valence by about 0.2 eV per metal atom, which bears on the energy above the hull.", "A label such as F1 counts that element's sites, in the structure's order.", "The formation energy is relative to bcc Ra, Cr's fitted energy and F₂'s fitted energy.", "Our list of phases has no other structure of this formula, so none was compared.", "Nearly all the compounds of Ra from which the hull is built are copies of like elements' compounds, so a missing competing phase is likelier than usual.", "Radium has no stable isotope, so this crystal is radioactive.", "In our tests on five chlorides and bromides, the gap in r²SCAN with a U was up to 1.5 eV too narrow. We have tested no fluoride, whose gap may be several eV too narrow.", "r²SCAN+U can choose the wrong magnetic order, or give one to a crystal that really has none."], "caution": "Some of these results are doubtful; see the notes after them.", "values": {"formation_energy_eV_per_atom": -3.653, "energy_above_hull_meV_per_atom": 23, "band_gap_eV": 2.59, "gap_is_direct": false, "least_direct_gap_eV": 2.61, "density_g_per_cm3": 6.82, "volume_Å3_per_atom": 16.73, "magnetic_order": "ferromagnetic", "kind_of_order_is_decided_in_this_method": false, "net_moment_μB_per_formula_unit": 4.0, "formation_energy_with_spin_orbit_eV_per_atom": -3.65, "band_gap_with_spin_orbit_eV": 2.59, "dimensions_of_bonding": 3, "is_polar": false, "nearest_neighbours_Å": {"Cr–F": 1.96, "Ra–F": 2.68}, "neighbours": {"Ra": "10 F at 2.68 to 3.10 Å [3 more F at 3.65 to 3.75 Å]", "Cr": "6 F (2 at 1.96, 2 at 1.99 and 2 at 2.44 Å) [CrF₆ octahedron, uneven bonds]", "F1": "1 Cr at 1.96 Å and 4 Ra (2 at 3.06 and 2 at 3.10 Å)", "F2": "4 Ra (2 at 2.68 and 2 at 2.70 Å)", "F3": "2 Cr at 1.99 and 2.44 Å (152° apart) and 2 Ra at 2.95 Å"}, "shortest_distances_of_other_pairs_Å": {"Ra–Cr": 3.89}, "lowest_mixture_of_other_formulas": [{"formula": "RaCrF5", "space_group": "P2_12_12_1", "share_of_atoms": 0.518, "formation_energy_eV_per_atom": -3.588, "structure_is_by_analogy": true}, {"formula": "RaF2", "space_group": "Fm-3m", "share_of_atoms": 0.444, "formation_energy_eV_per_atom": -4.086}, {"formula": "Cr", "share_of_atoms": 0.037}], "energy_above_that_mixture_meV_per_atom": 23}, "structure": {"cell": {"a": 16.341, "b": 6.031, "c": 6.111}, "sites": [["Ra", "8d", 0.3492, 0, 0], ["Cr", "4a", 0, 0, 0], ["F", "8d", 0.1199, 0, 0], ["F", "8e", 0.25, 0.2482, 0.25], ["F", "8f", 0, 0.2132, 0.6613]], "relaxed_in": "r²SCAN+U (U = 1 eV on Cr)", "before_relaxation": {"source": "a guess, made by putting other elements into another crystal's structure, with its cell estimated from like compounds, by learned potentials and a fit to DFT's volumes", "space_group": "Cmce", "cell": {"a": 16.23, "b": 6.116, "c": 6.104}, "sites": [["Ra", "8d", 0.3464, 0, 0], ["Cr", "4a", 0, 0, 0], ["F", "8d", 0.1243, 0, 0], ["F", "8e", 0.25, 0.2456, 0.25], ["F", "8f", 0, 0.202, 0.6474]]}}, "notes_on_the_results": {"notes": ["Through its 10 F, Ra shares faces with 4 Ra, edges with 5 Ra and 4 Cr, and corners with 4 Ra. Through its 6 F, Cr shares edges with 8 Ra, and corners with 4 Cr (Cr–F–Cr 152°).", "The relaxed crystal is itself among the listed phases, one built by analogy with a form of Ba₂CrF₆.", "The lowest calculated mixture of competing phases rests on the fitted energy of Cr, with which that metal's compounds are usually off by 0.1 eV for each of its atoms, and seldom by over 0.3. Alloys and other metal-rich compounds of Cr are left out in r²SCAN+U, and one of them might lower the mixture.", "The magnetic order is undecided, since the lowest states are too close to rank with confidence.", "Occupations of the d shells' natural orbitals, out of 1 for each spin, with U = 1 eV on Cr: Cr, majority 0.99 × 3, 0.94, 0.20 and minority 0.14, 0.06 × 2, 0.04 × 2.", "The electrons with a U may settle in several states, and this is the lowest that a search found in this cell.", "The band gap is indirect, from a point near k = (0, 0, 0.17) to a point near k = (1, 0, 0.3). Both edges of the gap belong to the majority spin. The least direct gap within one spin lies at a point near k = (1, 0, 0.23). Here k is in the reciprocal axes of the conventional cell."]}, "run_times": {"relaxation_and_ground_state": ["r²SCAN+U single point, 9 runs (18 atoms, spin-polarised): from 34 s (3×3×3 k-mesh, light settings) to 72 s (36 k-points) on 4 vCPUs (Intel Xeon), summing to 7.7 min.", "r²SCAN+U single point, 9 runs (spin-polarised): from 17 s (36 atoms, 18 k-points, light settings) to 1.8 min (36 atoms, 72 k-points) on 16 vCPUs, summing to 7.2 min.", "r²SCAN+U search for the lowest filling of the orbitals, 2 runs (18 atoms, 15 k-points, spin-polarised, light settings): 20 to 30 s each on 4 vCPUs (Intel Xeon).", "r²SCAN+U relaxation (18 atoms, 36 k-points, spin-polarised, 8 steps): 45 s on 16 vCPUs (AMD EPYC).", "r²SCAN+U single point with band energies, 3 runs (18 atoms, spin-polarised): from 16 s (24 k-points, bands at 17 k-points) to 50 s (144 k-points, bands at 65 k-points) on 16 vCPUs (Intel Xeon), summing to 1.9 min.", "r²SCAN+U+SOC single point with band energies (18 atoms, 24 k-points, bands at 17 k-points): 1.8 min on 16 vCPUs (AMD EPYC).", "Together these used 3.7 vCPU-hours."]}}